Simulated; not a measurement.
{"formula": "MoGa5", "space_group": "P6_322", "property": "plasma frequency and Fermi velocity", "method": {"name": "r²SCAN", "program": "The DFT code and BoltzTraP2 26.3.1", "known_error": "In our tests on 28 metals, its plasma frequencies missed the measured ones by 13% in the median and were mostly too high, most of all in the magnets Fe and FeSn, at 1.7 and 2.6 times the measured."}, "notes": ["BoltzTraP2 interpolated the bands from 105 irreducible k-points. The sums over the Fermi surface are at 300 K, without spin–orbit coupling. The plasma frequency is Drude's, unscreened. All electrons are taken to have one mean free path λ, which isn't calculated. Correlations that make electrons heavier are left out."], "caution": "The crystal's structure or ground state is in some doubt; see the notes after the results.", "values": {"plasma_frequency_eV": 3.9, "rms_fermi_velocity_1e5_m_per_s": 8.22, "resistivity_times_mean_free_path_1e-16_ohm_m2": 27.1, "lowest_plasma_frequency_eV": 3.01, "highest_plasma_frequency_eV": 4.28, "resistivity_times_mean_free_path_along_best_axis_1e-16_ohm_m2": 23.0, "resistivity_times_mean_free_path_along_worst_axis_1e-16_ohm_m2": 41.9}, "structure": {"cell": {"a": 4.954, "c": 8.794}, "sites": [["Mo", "2c", "1/3", "2/3", 0.25], ["Ga", "2b", 0, 0, 0.25], ["Ga", "2d", "1/3", "2/3", 0.75], ["Ga", "6g", 0.6547, 0, 0]], "relaxed_in": "r²SCAN", "starting_structure": "a calculated one from the Alexandria database"}, "ground_state": {"method": "r²SCAN", "program": "dft", "energy_above_hull_meV_per_atom": 112, "magnetic_order": "none"}, "notes_on_the_results": {"notes": ["The plasma frequency is 4.28 eV in the ab plane and 3.01 along c, with a root mean square of 3.90. On their own k-mesh, these sums have 0.13 states per eV and atom at the Fermi level.", "The resistivity times λ is 23.0 × 10⁻¹⁶ Ω m² in the ab plane and 41.9 along c, with a harmonic mean of 27.1.", "The remaining notes are on the crystal's structure and ground state.", "Another structure of this formula, one built by analogy with a form of MoAl₅, in space group R-3c, lies 5 meV per atom below the crystal."]}, "run_times": {"this_property": ["r²SCAN single point with band energies (12 atoms, 320 k-points, bands at 56 k-points): 72 s on 4 vCPUs (Intel Xeon).", "r²SCAN single point with band energies, 2 runs (12 atoms, 320 k-points): 18 s (bands at 105 k-points) and 51 s (bands at 320 k-points) on 16 vCPUs (Intel Xeon).", "BoltzTraP2, band interpolation and Boltzmann transport, 2 runs (12 atoms, 4 bands): 6 s (105 irreducible k-points) and 7 s (56 irreducible k-points) on 4 vCPUs (AMD EPYC).", "Together these used 24 vCPU-minutes."]}}